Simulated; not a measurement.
{"formula": "Ag3Sn2Ge3P6", "space_group": "I-43m", "property": "surface energy and band edges", "of": {"face": "(1 0 0)", "terminations": ["Ag, with 2 Sn at 0.13 Å beneath it as cut", "2 P, with 4 P at 0.09 Å beneath it as cut"]}, "method": {"name": "r²SCAN on a slab", "program": "dft"}, "notes": ["The cut breaks 5.4 Sn–P (2.62 Å), 3.6 Ag–Sn (3.08 Å), 3.6 Ge–P (2.34 Å) and 1.8 Ag–P (2.60 Å) bonds per nm², besides 3.6 Ag–Ag (2.89 Å) contacts, for the two new faces together.", "The slab's two sides differ, so its energy and stress are their means, and any pair of numbers is in the order of the terminations.", "The slab is bare and stoichiometric. A learned potential (PET-OMat) chose its cut.", "The values leave out spin–orbit coupling."], "caution": "Some of these results are doubtful; see the notes after them.", "structure": {"cell": {"a": 10.541}, "sites": [["Ag", "12e", 0.1941, 0, 0], ["Sn", "8c", 0.2064, 0.2064, 0.2064], ["Ge", "12d", 0.25, 0.5, 0], ["P", "24g", 0.1253, 0.1253, 0.6341]], "relaxed_in": "r²SCAN", "starting_structure": "a measured one from the Crystallography Open Database", "slab": {"atoms": 84, "thickness_A": 15.8, "surface_cell": {"a": 10.54, "b": 10.54, "gamma": 90.0}}}, "values": {"mean_surface_energy_J_per_m2": null, "ionisation_energy_eV": null, "electron_affinity_eV": null}, "ground_state": {"method": "r²SCAN", "program": "dft", "energy_above_hull_meV_per_atom": 0, "magnetic_order": "none"}, "notes_on_the_results": {"notes": ["As cut, the slab seems to have an electric field inside, from a polar cut or from charge that passes between its sides, and it wasn't relaxed. Another termination of this face needn't have one. Such a field tilts a slab's levels, and makes its energy depend on its thickness. So its figures are unreliable, and none is given as a value.", "The remaining notes are on the crystal's structure and ground state.", "The ground state's band edges weren't searched for again with spin–orbit coupling, so its gap with that may be too wide.", "In r²SCAN, a gap as narrow as this crystal's is often half the real one, or less."], "on_the_method": {"known_error": "None applies, since it gives no value."}}, "run_times": {"this_property": ["The learned potential PET-OMat, first guess at the structure, which DFT may not use (28 atoms): 7 s on 4 vCPUs (AMD EPYC).", "The learned potential PET-OMat, screening and relaxations of candidate slabs, 4 runs: from 98 s (at most 128 atoms, 1 face) to 5.5 min (at most 128 atoms, 6 faces) on 16 vCPUs (AMD EPYC), summing to 13 min.", "r²SCAN single point, 29 runs: from 21 s (56 atoms, 4 k-points, cell with vacuum) to 13 min (168 atoms, 18 k-points, cell with vacuum) on 16 vCPUs, summing to 98 min.", "r²SCAN single point, 6 runs (28 atoms): from 48 s (64 k-points) to 9.2 min (384 k-points) on 4 vCPUs, summing to 25 min.", "r²SCAN relaxation in a fixed cell, 14 runs (cell with vacuum): from 60 s (56 atoms, 9 k-points, 7 steps) to 11 min (140 atoms, 12 k-points, 9 steps) on 16 vCPUs, summing to 48 min.", "HSE06 single point with band energies (28 atoms, 3×3×3 k-mesh, bands at 4 k-points): 56 s on 32 vCPUs (AMD EPYC).", "r²SCAN single point with band energies, 2 runs (28 atoms, bands at 1 k-point): 12 s (3×3×3 k-mesh) and 13 s (32 k-points) on 4 vCPUs (AMD EPYC).", "r²SCAN single point with band energies (84 atoms, 16 k-points, bands at 14 k-points, cell with vacuum): 3.5 min on 16 vCPUs (AMD EPYC).", "HSE06 single point, 5 runs (cell with vacuum): from 2.6 min (56 atoms, 4 k-points) to 14 min (84 atoms, 6 k-points) on 16 vCPUs (AMD EPYC), summing to 38 min.", "Together these used 56 vCPU-hours.", "These runs were for 7 cuts of its faces together."]}}